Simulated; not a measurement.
{"formula": "Ba3BiRh2O9", "space_group": "P-3m1", "property": "plasma frequency and Fermi velocity", "method": {"name": "r²SCAN", "program": "The DFT code and BoltzTraP2 26.3.1", "known_error": "In our tests on 28 metals, its plasma frequencies missed the measured ones by 13% in the median and were mostly too high, most of all in the magnets Fe and FeSn, at 1.7 and 2.6 times the measured."}, "notes": ["BoltzTraP2 interpolated the bands from 2164 irreducible k-points. The sums over the Fermi surface are at 300 K, without spin–orbit coupling. The plasma frequency is Drude's, unscreened. All electrons are taken to have one mean free path λ, which isn't calculated. Correlations that make electrons heavier are left out.", "These are the figures of the magnetic order that is given, and can change much with that order.", "The remaining notes are on the crystal's structure and ground state.", "Without a U, r²SCAN can turn an insulating oxide or halide with moments into a metal.", "The magnetic orders were compared without spin–orbit coupling, which is strong on Rh, and can change which is lowest.", "r²SCAN can give a metal moments that are too large, or that the real one lacks, and can choose the wrong order."], "caution": "Some of these results are doubtful; see the notes after them.", "structure": {"cell": {"a": 5.854, "c": 7.206}, "sites": [["Ba", "1a", 0, 0, 0], ["Ba", "2d", "1/3", "2/3", 0.3252], ["Bi", "1b", 0, 0, 0.5], ["Rh", "2d", "1/3", "2/3", 0.8467], ["O", "3e", 0.5, 0, 0], ["O", "6i", 0.1779, 0.8221, 0.6835]], "relaxed_in": "r²SCAN", "starting_structure": "a calculated one from the Alexandria database"}, "values": {"plasma_frequency_eV": 0.97, "rms_fermi_velocity_1e5_m_per_s": 1.6, "resistivity_times_mean_free_path_1e-16_ohm_m2": 90.1, "lowest_plasma_frequency_eV": 0.66, "highest_plasma_frequency_eV": 1.1, "resistivity_times_mean_free_path_along_best_axis_1e-16_ohm_m2": 74.9, "resistivity_times_mean_free_path_along_worst_axis_1e-16_ohm_m2": 152, "spin_polarisation_of_current_percent": -97}, "ground_state": {"method": "r²SCAN", "program": "dft", "energy_above_hull_meV_per_atom": 48, "magnetic_order": "ferromagnetic"}, "notes_on_the_results": {"notes": ["The plasma frequency is 1.10 eV in the ab plane and 0.66 along c, with a root mean square of 0.97.", "The resistivity times λ is 74.9 × 10⁻¹⁶ Ω m² in the ab plane and 152 along c, with a harmonic mean of 90.1.", "The mean plasma frequency is 0.12 eV for the majority spin and 0.97 eV for the minority spin, which add in squares. In these sums the two spins have 0.00 and 0.20 states per eV and atom. With one relaxation time, the current's spin polarisation is 97%, in favour of the minority spin.", "In this method it has few carriers, whose number rests on a slight overlap of the bands, so these figures are only rough.", "The remaining notes are on the crystal's structure and ground state.", "The Rh ions lie on a symmetry axis and, by a rough count from the net moment, may have their d level partly filled, and no run started from a Jahn–Teller distortion that alternates from ion to ion. So r²SCAN could have missed a gap that needs such a distortion, or an order of the orbitals or charges."]}, "run_times": {"this_property": ["r²SCAN single point with band energies, 13 runs (15 atoms, 576 k-points, spin-polarised): from 21 s (bands at 55 k-points) to 50 s (bands at 320 k-points) on 16 vCPUs (AMD EPYC), summing to 7.7 min.", "BoltzTraP2, band interpolation and Boltzmann transport, 5 runs (15 atoms, 9 bands): from 3 s (55 irreducible k-points) to 28 s (2,164 irreducible k-points) on 4 vCPUs (AMD EPYC), summing to 45 s.", "Together these used 2.1 vCPU-hours."]}}